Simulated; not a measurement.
{"formula": "Cr2TiO4", "space_group": "I4_1/amd", "property": "Bader charges", "method": {"name": "r²SCAN+U (U = 1 eV on Cr and 1.4 eV on Ti), with Bader's analysis of the density", "program": "our DFT code", "known_error": "In our tests on over 100 crystals, our DFT code's and VASP's mean charges of an element differed by 0.01 e in the median, and by about 0.3 e at most, in perchlorates, where our DFT code's match a calculation with all the electrons."}, "notes": ["A Bader charge is not an oxidation state: in a salt it's usually smaller, and in an alloy it also counts how the atoms share the space.", "Our own script averages the atoms' charges, and gives any maximum of the density on a bond between two like atoms of a non-metal or metalloid to those atoms.", "The remaining notes are on the crystal's structure and ground state.", "In our tests on oxides, the gap in r²SCAN with a U missed measured ones by 0.5 eV on average, and was about as often too wide as too narrow.", "r²SCAN+U can choose the wrong magnetic order, or give one to a crystal that really has none."], "caution": "The crystal's structure or ground state is in some doubt; see the notes after the results.", "values": {"mean_charges_e": {"Cr": 1.46, "Ti": 2.28, "O": -1.3}, "mean_basin_volumes_Å3": {"Cr": 10.9, "Ti": 8.4, "O": 14.0}}, "structure": {"origin_choice": 2, "cell": {"a": 5.754, "c": 10.396}, "sites": [["Cr", "8c", 0, 0, 0], ["Ti", "4b", 0, 0.25, 0.375], ["O", "16h", 0, 0.0107, 0.7263]], "relaxed_in": "r²SCAN+U (U = 1 eV on Cr and 1.4 eV on Ti)", "starting_structure": "a calculated one from the Open Quantum Materials Database"}, "ground_state": {"method": "r²SCAN+U", "program": "our DFT code", "energy_above_hull_meV_per_atom": 113, "magnetic_order": "antiferromagnetic"}, "notes_on_the_results": {"notes": ["The remaining notes are on the crystal's structure and ground state.", "The lowest calculated mixture of competing phases rests on the fitted energy of Cr, with which that metal's compounds are usually off by 0.1 eV for each of its atoms, and seldom by over 0.3. Alloys and other metal-rich compounds of Cr are left out in r²SCAN+U, and one of them might lower the mixture.", "In its magnetic order, a distortion shifts atoms by up to 0.02 Å, which is averaged out in the structure that is given."]}, "run_times": {"this_property": ["Our DFT code, r²SCAN+U single point with Bader charges (28 atoms, 128 k-points, spin-polarised): 61 s on 16 vCPUs (AMD EPYC)."]}}